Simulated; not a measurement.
{"formula": "Ag3InAl2Se6", "space_group": "I-4", "property": "point defect", "of": {"defect": "Al vacancy", "site": ["Al", "2d", 0, 0.5, 0.75]}, "method": {"name": "r²SCAN+rVV10 supercell at one k-point, searched from several starting structures in PBEsol, corrected for its size, and set against HSE06's band edges", "program": "VASP 6.6.1, with our DFT code for the band edges and the permittivity, and pydefect 0.10.1 for the correction", "known_error": "This sort of defect wasn't checked systematically, but donors' levels deeper than 0.1 eV were 0.4 eV from measured ones on average, and anion vacancies' 0.6 eV; formation energies were 0.5 eV off for Schottky and Frenkel pairs, nearly all in halides, and a like calculation of neutral oxygen vacancies was 0.8 eV off."}, "notes": ["Charges from +3 to −3 were calculated, in a supercell of 96 atoms whose images lie 12.0 Å apart. There, at one mean-value k-point, away from Γ, VASP relaxed 43 defect structures with PBEsol, and then, with r²SCAN+rVV10, the best at each charge that the defect held. A relaxation stops, often at its first step in the second functional, once it is predicted to gain under 4 meV more in the first or 8 meV in the second, and that gain is counted. One that runs out of steps may have up to 50 meV left. The size correction (after Kumagai and Oba) uses a static permittivity taken as 9.1 to 9.2 by axis. In our DFT code's perturbation theory with r²SCAN a polar vibration is too near zero in frequency to fix the permittivity, and that vibration is taken as real and very soft. Of three sites it is on the one that is lowest at a charge of −3, by 0.06 and 0.07 eV in PBEsol. Its other charges were started only there, and on another site its levels may differ.", "At a charge of −1 or above, the vacancy's holes can bond the anions around it in many ways. So further starting structures brought those anions together, or moved one towards the empty site. The most promising new structures, if any, were also relaxed in r²SCAN+rVV10, and count where it finds them clearly lower. A still lower one isn't ruled out.", "The remaining notes are on the crystal's structure and ground state.", "r²SCAN+rVV10 puts Cu's and Ag's filled d levels too high, so such a compound's gap is typically 0.6 to 1.1 eV too narrow, and can close."], "caution": "Some of these results are doubtful; see the notes after them.", "structure": {"cell": {"a": 6.024, "c": 33.53}, "sites": [["Ag", "2a", 0, 0, 0], ["Ag", "2c", 0, 0.5, 0.25], ["Ag", "4e", 0, 0, 0.3365], ["Ag", "4f", 0, 0.5, 0.5792], ["In", "4e", 0, 0, 0.166], ["Al", "2b", 0, 0, 0.5], ["Al", "2d", 0, 0.5, 0.75], ["Al", "4f", 0, 0.5, 0.0804], ["Se", "8g", 0.2134, 0.2517, 0.4601], ["Se", "8g", 0.2269, 0.2609, 0.12], ["Se", "8g", 0.2319, 0.2677, 0.7902]], "relaxed_in": "r²SCAN+rVV10", "starting_structure": "a guess, made by putting other elements into another crystal's structure, and relaxing or resizing it with learned potentials"}, "values": {"host_band_gap_eV": 1.81, "stable_charges": null, "transition_levels": [{"charges": "+3/+1", "above_valence_band_eV": null, "below_conduction_band_eV": null}, {"charges": "+1/0", "above_valence_band_eV": null, "below_conduction_band_eV": null}, {"charges": "0/-1", "above_valence_band_eV": null, "below_conduction_band_eV": null}, {"charges": "-1/-2", "above_valence_band_eV": null, "below_conduction_band_eV": null}, {"charges": "-2/-3", "above_valence_band_eV": 1.41, "below_conduction_band_eV": 0.4}], "formation_energy_with_fermi_level_at_valence_band_top_eV": {"+3": null, "+2": 1.86, "+1": null, "0": 2.09, "-1": null, "-2": 3.87, "-3": 5.28}, "formation_energy_with_fermi_level_in_mid_gap_eV": null, "growth_for_these_energies": {"favours_the_defect": "most", "chemical_potentials_from_elements_at_0_K_eV": {"Al": -2.59}, "in_equilibrium_with": ["solid AgAlSe₂ from the Materials Project", "solid AgSe₂ (structure by analogy)"]}, "opposite_growth": {"chemical_potentials_from_elements_at_0_K_eV": {"Al": -1.67}, "in_equilibrium_with": ["elemental Ag", "solid AgAlSe₂ from the Materials Project", "solid AgInSe₂ from the Materials Project", "solid AgIn₃Se₅ (structure by analogy)"], "adds_to_formation_energy_eV": 0.91}, "unpaired_electrons": {"+3": 0, "+1": 0, "0": 1, "-1": 2, "-2": null, "-3": 0}}, "ground_state": {"method": "r²SCAN+rVV10", "program": "our DFT code", "energy_above_hull_meV_per_atom": 1, "magnetic_order": "none"}, "notes_on_the_results": {"notes": ["Aligned by the mean electrostatic potential, HSE06's valence-band top lies 0.39 eV below r²SCAN+rVV10's, and its conduction-band bottom 0.20 eV above r²SCAN+rVV10's, whose gap is 1.22 eV with the supercell's settings. Unless it is said below, a deep level stays put while those edges move, so its depth changes by that edge's shift.", "It isn't clear whether one of its orbitals shifts with a band edge from r²SCAN to HSE06, which leaves its level (+3/+1) unsettled.", "At a charge of −3, its 4 nearest Se (at first 2.39 Å away) move about 0.25 Å inwards. At a charge of −2, with one unpaired electron and 49% of the atoms' spin on four Se and one Ag, its 4 nearest Se (at first 2.39 Å away) move about 0.25 Å inwards. At a charge of −1, with two unpaired electrons and 49% of the atoms' spin on four Se and one Ag, its 4 nearest Se (at first 2.39 Å away) move about 0.3 Å inwards. At a charge of 0, with one unpaired electron and 45% of the atoms' spin on two Se, its 4 nearest Se (at first 2.39 Å away) move by 0.3 to 0.5 Å inwards, and two Se have formed a bond of 2.43 Å. At a charge of +1, its 4 nearest Se (at first 2.39 Å away) move about 0.4 Å inwards, and two Se have formed a bond of 2.43 Å.", "These energies put the crystal 1 meV per atom above its competing phases of other formulas, which is within the functional's error, so it is taken as level with them, which narrows the chemical potentials' range or fixes them.", "This method gives each carrier all of its band edge's move from r²SCAN to HSE06, or none of it, though a carrier may really take a part. Carriers that several atoms near the defect share are given none, which may leave the calculated state too low at a charge of +3, +2, +1, 0, −1 and −2. So the energy at a charge of +3, +1 or −1 turns on that, and isn't settled. That leaves the list of stable charges, the formation energy in mid-gap and the levels (+3/+1), (+1/0), (0/−1) and (−1/−2) unsettled.", "These numbers aren't settled, and are only for information. The charges that came out stable are +3, +1, 0, −1, −2 and −3. With the Fermi level at the valence-band top, the formation energy came out at 1.80 eV at a charge of +3, 1.80 eV at +1 and 2.79 eV at −1.", "With the Fermi level near enough to the conduction-band bottom its energy is below zero, so it would form until it had pushed the Fermi level back.", "The size correction reaches 1.6 eV, so the energy at a charge of −3 is less sure. Its structure at a charge of +3 isn't described here, and may differ by bonds that are broken or made. Each charge's spin was chosen at a k-point that splits degenerate levels, and in PBEsol unless another came close there, so a higher one may be the true one.", "Separate calculations, on this crystal or similar ones, suggest that, at a charge of −2, the vacancy may have a lower structure than this search found, in which an atom of another element has left its own site for the empty one. So the values that this is estimated to change most aren't given, and others may be off by some tenths of an eV. The other values and notes are for the structures that were found, which may persist behind a barrier that wasn't calculated."]}, "run_times": {"this_property": ["Our DFT code, r²SCAN single point (24 atoms, 25 k-points): 26 s on 4 vCPUs (AMD EPYC).", "Our DFT code, r²SCAN single point (24 atoms, 72 k-points): 22 s on 16 vCPUs (AMD EPYC).", "Our DFT code, r²SCAN single point with band energies, 3 runs (24 atoms): from 25 s (49 k-points, bands at 4 k-points) to 31 s (25 k-points, bands at 32 k-points) on 16 vCPUs (AMD EPYC), summing to 82 s.", "Our DFT code, HSE06 single point with band energies (24 atoms, 25 k-points, bands at 1 k-point): 3.0 min on 32 vCPUs (AMD EPYC).", "Our DFT code, r²SCAN DFPT Γ-point phonons, permittivity and Born charges with their ground state (24 atoms, 49 k-points, 200-point k-mesh for the density and further k-points of its own for the field's response): 16 min on 16 vCPUs (AMD EPYC).", "pydefect, finite-size charge corrections, 62 runs: 2 to 5 s each on 4 vCPUs, summing to 2.7 min.", "Its runs, timed or not, include those on the perfect crystal, and any on an element, but not those behind its hull of competing phases."]}}